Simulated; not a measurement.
{"formula": "Ba4CeZr3O12", "space_group": "Im-3m", "property": "Bader charges", "method": {"name": "r²SCAN, with Bader's analysis of the density", "program": "our DFT code", "known_error": "In our tests on over 100 crystals, our DFT code's and VASP's mean charges of an element differed by 0.01 e in the median, and by about 0.3 e at most, in perchlorates, where our DFT code's match a calculation with all the electrons."}, "notes": ["Sites are numbered by element in the order of the structure's list, and are given only where an element's atoms differ by 0.05 e or more.", "A Bader charge is not an oxidation state: in a salt it's usually smaller, and in an alloy it also counts how the atoms share the space.", "Our own script averages the atoms' charges, and gives any maximum of the density on a bond between two like atoms of a non-metal or metalloid to those atoms.", "The remaining notes are on the crystal's structure and ground state.", "The gap in r²SCAN is typically 20 to 30% too narrow, by our tests."], "structure": {"cell": {"a": 8.531}, "sites": [["Ba", "8c", 0.25, 0.25, 0.25], ["Ce", "2a", 0, 0, 0], ["Zr", "6b", 0, 0.5, 0.5], ["O", "12d", 0.25, 0, 0.5], ["O", "12e", 0.2583, 0, 0]], "relaxed_in": "r²SCAN", "starting_structure": "a calculated one from the Alexandria database"}, "values": {"mean_charges_e": {"Ba": 1.59, "Ce": 2.32, "Zr": 2.64, "O": -1.38}, "charges_of_unlike_sites_e": {"O1": -1.42, "O2": -1.35}, "mean_basin_volumes_Å3": {"Ba": 23.4, "Ce": 14.5, "Zr": 10.0, "O": 14.4}}, "ground_state": {"method": "r²SCAN", "program": "our DFT code", "energy_above_hull_meV_per_atom": 23, "magnetic_order": "none"}, "run_times": {"this_property": ["Our DFT code, r²SCAN single point with Bader charges (20 atoms, 5×5×5 k-mesh): 34 s on 4 vCPUs (Intel Xeon)."]}}